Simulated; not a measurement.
{"fragment": "Ir(acac)(CO)2", "formula": "IrC7H7O4", "covered_by": "CO*, 14 in the cell, or 7.7 a nm²", "abbreviations": {"acac": "acetylacetonate, C5H7O2"}, "face": "Ir(211)", "about": "Part of a network of reactions for the thermal atomic layer deposition of Ir on itself. The slab was cut from the crystal at rev-vdW-DF2's lattice (a = 3.859 Å), and is 8.5 Å thick, with its lowest 50% of atoms held. It has (111) terraces three atoms wide, between (100) steps. In rev-vdW-DF2's tests of this slab with Cl, CO and an adatom, a finer k-mesh than the energies' moved an energy of adsorption by up to 0.008 eV (0.4%), a wider cell (where the site was the same) by 0.009 eV (0.5%), and more held layers by 0.02 eV (1.2%), where the percentages are of those energies' mean size.", "method": "Plane-wave PAW DFT in our DFT code. rev-vdW-DF2 made the structures and vibrations, from starts that learned potentials proposed, and r²SCAN+rVV10, optB88-vdW and RPBE are single points on those structures. optB88-vdW is close kin to rev-vdW-DF2, so their agreement shows little. RPBE has no dispersion, so it binds large fragments too weakly, to the slab and to each other. A star marks what is adsorbed. Energies are electronic, with no zero-point energy unless they say so. PET-MAD ran with D3 dispersion. The slab is Ir120, with its lowest 60 atoms held, in a cell of 1.82 nm² by 30 Å, with a dipole correction. Its k-mesh is 2×2 shifted for structures and 2×2 shifted for energies, which are extrapolated from a Gaussian smearing of 0.2 eV. Each energy had a search for lower electronic states. rev-vdW-DF2's also tested for a magnet, and the other methods have spin only where it found one. In a bond or a structure the slab's atoms are marked (s) and the layer's (l), and z is from the slab's highest atom under the layer alone. Atoms count as bonded within 1.22 times the sum of their covalent radii plus 0.1 Å, and hollows of different stacking aren't told apart. Wavenumbers are with the slab held still, so by the reduced mass the stretch of a bond to one of its atoms is too low, by up to about half where that atom is much the lighter. The layer is held still too, so the stretch of a heavy atom's bond to one of its light atoms can be several times too low. The layer's copies are spectators, and whatever the equation names is added to them. Every structure has that same count, which stay whole on the slab but are arranged anew, and its energy is taken against the layer alone, as its own search arranged it, which needn't be the lowest way. What is added can squeeze the spectators into the rest of a small cell, which can cost more than on a wide face at this coverage. Only a metal atom that is added, bare or in a complex, may bond to spectators, and not if one of its ligands is their like. Any other bond to one counts as another species, and so as another step. Whether such a layer would form, or last at a process's temperature, isn't tested here.", "the_layer_alone_in_rev-vdW-DF2": {"copies_by_their_bonds": {"C to 1 Ir": 14}}, "known_errors": ["Against 9 binding energies of H, O and small molecules on Ru, Rh and Ir, derived from measurements, the mean absolute error was 0.33 eV (29% of the mean size) in rev-vdW-DF2, 0.49 (43%) in r²SCAN+rVV10, 0.33 (29%) in optB88-vdW and 0.29 (25%) in RPBE. In rev-vdW-DF2, all of them were too strong. RPBE's error is mostly that of NH₃ and two alkanes, which it binds too weakly or not at all. In rev-vdW-DF2, 7 differences between them of over 0.2 eV (0.61 on average) were 25% off, and 100% had the right sign. So rev-vdW-DF2 missed our pass mark (0.2 eV and 25%, with differences under 50% off and 85% right in sign). Trends between faces are barely tested. No measured case had a halogen, a precursor or a large ligand, or was on Mo or a compound.", "In all 26 whole reactions that were checked against tabulated enthalpies (of metal halides, carbonyls and RuO₄), all four methods put the way from the gaseous precursor to the film too far uphill, by a mean 1.6 to 1.9 eV a molecule (47% to 57% of the mean size). Their spread doesn't show this error, and how it's shared among the steps is unknown.", "That check is of clean faces. Among spectators only two values were checked, water's binding among O on Ru and CO's barrier to burning among O on Rh (with 0.44 of a layer, against the measured 0.5), and the mean absolute error was 0.18 eV (20% of the mean size) in rev-vdW-DF2, 0.33 (37%) in r²SCAN+rVV10, 0.18 (21%) in optB88-vdW and 0.27 (30%) in RPBE. These are too few for a pass.", "A lower arrangement may exist. A fragment that is no step's reactant has seldom had such a start.", "Of 161 random states and tops on covered faces, a search twice as long from another seed found one lower by over 0.1 eV for 29 (18%), by 1.12 eV at most, and only a higher one for 25. It found one for 1 of the 2 that had none.", "In 14 random cases with no spin in the narrower cells, VASP's r²SCAN+rVV10 gave the saddles' heights over their two ends within 0.008 eV of this program's on average (1.0% of their mean size), and 0.04 eV at worst."], "search": "The learned potential PET-MAD relaxed 56 starts, and then 32 changes to the lowest. The starts brought the free molecule down onto the layer or into a hole in it, or took its poses from the clean face, so a lower form may lie behind a barrier. Some were set aside, as it broke up (8 starts). Another learned potential relaxed the lowest again. DFT relaxed 4 of the proposed structures.", "reaction": "Ir(acac)(CO)2(g) → Ir(acac)(CO)2*", "its_energy_eV": {"covered": {"rev-vdW-DF2": -2.03, "r²SCAN+rVV10": -2.75, "optB88-vdW": -1.95, "RPBE": 1.91, "range": "4.66 eV, 216% of their mean size (0.80 eV without RPBE)", "signs": "differ, but only by RPBE's"}, "clean": {"rev-vdW-DF2": -4.36, "r²SCAN+rVV10": -5.1, "optB88-vdW": -4.24, "RPBE": -1.97}}, "rise_from_the_clean_face_eV": {"rev-vdW-DF2": 2.33, "r²SCAN+rVV10": 2.35, "optB88-vdW": 2.3, "RPBE": 3.88, "range": "1.58 eV, 58% of their mean size (0.05 eV without RPBE)", "signs": "agree"}, "entrance": "PET-MAD pressed the molecule through the layer onto the slab and lifted it off in several ways, and DFT relaxed only the highest point of the lowest one or two, with the height of its centre held and springs that keep its bonds from stretching far, which can raise it. A point whose layer then moved by over 0.8 Å is passed over, so the easiest way in may be lower. It lay 4.4 Å from the slab, and at -0.39 eV against the free molecule in rev-vdW-DF2. So no clear barrier over the gas was seen, but the potential may hide one further in. The layer moved by up to 0.3 Å in that relaxation, so a point further in may lie higher.", "in_rev-vdW-DF2": {"bonded": "Ir to 5 Ir; O to 1 Ir; C to 1 Ir (×2)", "bonded_on_the_clean_face": "Ir to 5 Ir; C to 1 Ir (×3); O to 1 Ir", "bonds_to_the_slab_Å": {"Ir1–Ir(s)": [2.62, 2.67, 2.73, 2.77, 2.79], "O7–Ir(s)": [2.14], "C8–Ir(s)": [2.13], "C16–Ir(s)": [1.98]}, "own_bonds_Å": {"C2–C6": 1.49, "C6–O7": 1.25, "C6–C8": 1.49, "C8–C10": 1.47, "C10–C11": 1.5, "Ir1–O15": 2.15, "C10–O15": 1.28, "Ir1–C16": 2.11, "C16–O17": 1.18, "Ir1–C18": 1.87, "C18–O19": 1.15}, "bader_charge_e": 0.01, "bader_charges_e": {"Ir1": 0.49, "C2": 0.01, "C6": 0.86, "O7": -1.07, "C8": -0.14, "C10": 0.78, "C11": 0.01, "O15": -1.05, "C16": 0.83, "O17": -1.07, "C18": 1.0, "O19": -1.07}, "work_function_eV": {"the_layer_alone": 6.36, "with_it": 5.68}, "wavenumbers_cm-1": "53 75 80 85 104 113 121 127 129 133 146 176 185 213 238 250 257 279 377 391 427 439 460 472 484 512 533 570 605 658 808 888 937 967 985 1004 1022 1165 1192 1295 1330 1333 1388 1395 1411 1416 1443 1546 1815 2019 2924 2934 2990 2998 3001 3065 3067", "to_the_nearest_spectators_Å": ["H9–O(l) 2.42", "H13–O(l) 2.74", "O7–C(l) 2.80"], "structure_Å": "Ir1 0.00 0.00 0.81; C2 -3.71 -0.77 3.88; H3 -3.94 0.23 4.27; H4 -4.65 -1.32 3.72; H5 -3.11 -1.34 4.61; C6 -3.01 -0.68 2.56; O7 -3.01 0.42 1.98; C8 -2.40 -1.93 2.02; H9 -3.06 -2.77 2.28; C10 -1.02 -2.25 2.43; C11 -0.76 -3.59 3.07; H12 -1.50 -4.34 2.75; H13 0.26 -3.93 2.89; H14 -0.88 -3.47 4.16; O15 -0.06 -1.42 2.44; C16 2.02 0.32 1.34; O17 2.51 0.42 2.40; C18 -0.28 1.35 2.08; O19 -0.37 2.13 2.91; Ir(s) -0.17 1.20 -1.51; Ir(s) 0.37 -1.48 -1.49; Ir(s) 2.30 0.33 -0.62; Ir(s) -2.42 0.72 -0.06; Ir(s) -1.82 -1.95 -0.02; O(l) -5.35 -2.65 1.49; O(l) 2.39 -5.50 2.18; C(l) -5.49 1.34 1.07"}, "doubts": ["Some of these results are doubtful; see the notes after them."], "notes_on_the_results": {"doubts": ["In rev-vdW-DF2 1 of 4 starts of Ir(acac)(CO)2* didn't stay as they were. The lowest of those became Ir(acac)(CO)* + CO*, 0.38 eV above the given state, which may be short-lived.", "On PET-MAD 8 of 56 starts of Ir(acac)(CO)2* broke up, so it may split where it reaches the slab, as most of those starts put it in a ready hole in the layer. Its state is only the lowest that stayed whole."]}, "run_times": ["a search for a fragment's layers with the learned potential PET-MAD (196 atoms): 5,091 s on 16 vCPUs (AMD EPYC).", "anneals by molecular dynamics, and relaxations with a learned potential, and not DFT (148 atoms): 40 s on one shared H100.", "relaxations with a learned potential, and not DFT, 2 runs (148 to 167 atoms): 1 s each on one shared H100.", "rev-vdW-DF2 relaxation of a slab in our DFT code, 8 runs (148 to 167 atoms): 504 to 1,541 s each on 16 vCPUs (AMD EPYC, Intel Xeon).", "rev-vdW-DF2 single point on a slab in our DFT code, with a search for lower electronic states, 7 runs (148 to 167 atoms): 107 to 1,590 s each on 16 vCPUs (AMD EPYC, Intel Xeon).", "a search for a fragment's poses with the learned potential PET-MAD (139 atoms): 2,344 s on 16 vCPUs (Intel Xeon).", "a search for a fragment's poses among spectators with the learned potential PET-MAD (167 atoms): 3,300 s on 16 vCPUs (Intel Xeon).", "r²SCAN+rVV10 single point on a slab in our DFT code, with a search for lower electronic states, 4 runs (148 to 167 atoms): 562 to 1,286 s each on 16 vCPUs (Intel Xeon).", "optB88-vdW single point on a slab in our DFT code, with a search for lower electronic states, 4 runs (148 to 167 atoms): 147 to 325 s each on 16 vCPUs (AMD EPYC, Intel Xeon).", "RPBE single point on a slab in our DFT code, with a search for lower electronic states, 4 runs (148 to 167 atoms): 79 to 393 s each on 16 vCPUs (AMD EPYC, Intel Xeon).", "rev-vdW-DF2 force constants of an adsorbate by finite differences in our DFT code, 4 runs (167 atoms): 1,666 to 3,793 s each on 16 vCPUs (AMD EPYC, Intel Xeon).", "rev-vdW-DF2 relaxation with a molecule's height held in our DFT code, with the learned potential PET-MAD choosing the steps (167 atoms): 2,842 s on 16 vCPUs (Intel Xeon).", "a run of our DFT code that needed more memory (167 atoms): 1,311 s on 16 vCPUs (Intel Xeon).", "rev-vdW-DF2 relaxation with a molecule's height held in our DFT code, with the learned potential PET-MAD choosing the steps (167 atoms): 614 s on 32 vCPUs (AMD EPYC)."]}